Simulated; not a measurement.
{"material": "amorphous SiO₂/largely crystalline HfO₂ with an oxide layer of 75% P and 25% Dy", "family": "dipole layers between amorphous silica and largely crystalline hafnia", "design": {"dopant": "Dy", "codopant": "P", "share": 75}, "added_cations_1e14_per_cm2": {"Dy": 1.81, "P": 5.44}, "method": "Learned potentials made this structure. NEP89 quenched the two films, and PET-MAD relaxed them, and then, with every mass set to 25 u, melted the middle of the stack at 5000 K, held it at 3200 K for 4.5 ps, cooled it to 1400 K in 9 ps and then to 100 K, and relaxed it. r²SCAN in our DFT code at 500 eV (PAW, Γ point, dipole correction) then relaxed it for up to 12 steps, towards 0.12 eV/Å. Atoms tagged 0 stayed where the potentials put them, and those tagged 2 moved as one body. The undoped stacks' and crystalline oxides' values were calculated beforehand in our DFT code, with the same PAW files. A threshold shift is the vacuum step of a blank, which is the same stack with a layer of HfO₂, less this stack's. The learned potential is poor for open 4f shells, so it melted Y in place of Dy, and only the DFT relaxation tells the two apart. There Dy is trivalent, with its 4f electrons held in the core, so their levels are left out of the gap. In trials with P alone, no chain of bonds joined the silica to the hafnia in 3 of 16 cells. The shift of such a cell is that of two separate faces with the oxide between them, and not of a bonded gate stack.", "check_against_measurements": "This method missed its check: for six elements, differences between mean shifts were 0.32 V off, where 0.25 was allowed and predicting no change gives 0.44. That supports a large change's direction, and not its size. The other quantities are unchecked. Measured with Dy alone, in other stacks: about −0.25 V from a 1 nm cap, of which an unknown share reached the interface (Van Elshocht et al., Journal of Vacuum Science and Technology B 27, 209, 2009). No measured shift was compared for P.", "limits": "There is no silicon channel, gate metal or fixed charge, and the layer was put at the interface by hand. The potentials have no explicit long-range electrostatics. PET-MAD's energies favour large dipoles more than r²SCAN's do, so it probably exaggerates differences between layers. The slab's free faces can set its gap. The melt's height is fixed by an assumed volume for each oxide, which the added thickness mostly repeats.", "note": "This is one small glass. Its step scatters from glass to glass by 0.6 to 1.2 V, depending on the layer, so only the mean of many is a prediction. A state's shares are as our DFT code divides it among the atoms, and another division would give other shares.", "caution": "Some of these results are doubtful; see the notes after them.", "zero_of_the_shifts": "The blank only adds HfO₂ to HfO₂, which should shift nothing, yet its vacuum step lies 0.26 ± 0.05 V from that of the stack with no layer, for an unknown cause. So the zero of these shifts is unsure by about that much, and those from the blank were mostly more negative than the measured ones.", "threshold_shift_of_all_cells_V": {"mean": -0.463, "standard_error": 0.103, "cells": 126, "mean_from_the_stack_with_no_layer": -0.189}, "r2SCAN": {"vacuum_step_hafnia_less_silica_eV": -1.929, "slab_gap_eV": 3.489, "highest_filled_state_shares": {"O": 0.97, "Si": 0.0, "Hf": 0.02, "P": 0.01, "Dy": 0.0}, "lowest_empty_state_shares": {"O": 0.48, "Si": 0.0, "Hf": 0.51, "P": 0.0, "Dy": 0.01}, "threshold_shift_V": 0.006, "largest_force_left_eV_per_angstrom": 0.101, "dopants": {"Dy": {"effective_coordination_number": 4.73, "oxygen_bond_angstrom": 2.242, "share_of_its_oxygens_on_Si": 0.1, "share_of_its_oxygens_on_Hf": 0.8}, "P": {"effective_coordination_number": 3.89, "oxygen_bond_angstrom": 1.534, "share_of_its_oxygens_on_Si": 0.26, "share_of_its_oxygens_on_Hf": 0.52}}, "Si_O_Si_bridges": 44, "oxygens_on_one_Si": 8, "O_O_bonds": 0}, "structure_from_the_learned_potentials": {"cell_angstrom": [10.5, 10.5, 30.0], "elements": "O O O O O Si O Si O O O O Si O Si O Si O Si O O O O Si O Si Si Si O Si O O O Si O Si Si O Si Si O O Si O O Si O Si O O O O O O O Si Si O O O O Si O O O O O O Si O O Si O O O O Hf O Hf Hf Hf Hf O O O O O O O Hf O O O O O O Hf O Hf Hf O O O O O O Hf O O O O Hf O Hf O O O Hf O Hf O O O O Hf O O O O O Hf Hf Hf O O Hf Hf O O Hf O Hf Hf Hf O O O O P P P O P O O P O O P O O Dy O O O O Dy O O O", "tags": "11101000101010011001111111101001000111111101001000110011101000000100001011211122222121222121112122121111212211212121222222112212221211111211211211111111111111111111111111", "positions_angstrom": [[5.345, 0.376, 10.592], [2.612, 7.418, 9.575], [5.106, 6.95, 10.371], [7.817, 4.798, 7.927], [0.322, 4.332, 11.975], [1.522, 1.25, 6.176], [5.402, 3.393, 7.67], [4.64, 0.647, 6.307], [0.096, 10.484, 15.989], [2.52, 8.545, 5.356], [3.83, 4.834, 9.65], [1.077, 5.396, 6.657], [4.9, 10.258, 9.186], [9.558, 6.74, 7.888], [8.636, 4.002, 6.77], [9.574, 0.9, 9.238], [2.54, 7.173, 12.86], [3.071, 0.876, 6.062], [10.462, 2.067, 8.529], [3.715, 8.268, 13.189], [1.349, 8.04, 12.186], [7.548, 6.892, 9.449], [0.82, 0.759, 13.626], [9.509, 5.253, 11.709], [10.045, 1.708, 11.648], [10.266, 8.309, 12.289], [0.606, 9.926, 14.546], [1.106, 8.886, 6.073], [8.299, 4.415, 12.389], [4.436, 5.568, 5.675], [0.708, 10.421, 5.613], [0.722, 2.905, 9.733], [4.964, 9.688, 5.673], [10.241, 6.297, 6.468], [1.336, 2.779, 5.57], [6.512, 10.247, 11.541], [3.631, 6.34, 10.288], [7.815, 0.572, 11.116], [3.498, 9.639, 14.027], [9.364, 0.495, 10.815], [3.058, 6.102, 11.782], [9.36, 5.155, 10.097], [2.011, 4.146, 6.203], [9.892, 9.479, 11.206], [1.316, 8.785, 7.7], [4.153, 4.334, 8.155], [4.586, 9.994, 15.137], [5.995, 3.208, 6.146], [0.04, 7.7, 5.69], [4.352, 5.691, 7.296], [9.56, 6.831, 12.138], [10.052, 8.957, 13.796], [7.597, 3.036, 6.04], [9.241, 5.176, 5.801], [3.27, 10.018, 9.406], [0.637, 2.862, 11.352], [6.378, 7.838, 9.983], [9.753, 3.099, 7.512], [6.844, 8.668, 11.287], [5.626, 4.54, 5.281], [3.855, 8.33, 7.595], [4.02, 8.399, 5.965], [4.667, 7.1, 5.229], [5.421, 1.825, 5.541], [1.115, 1.322, 7.721], [5.906, 8.992, 8.933], [2.792, 3.655, 7.556], [5.012, 0.698, 7.891], [2.661, 8.774, 8.617], [3.067, 4.83, 5.161], [6.068, 10.359, 13.049], [8.626, 5.834, 8.856], [2.235, 5.515, 21.177], [7.915, 1.829, 19.759], [2.201, 2.076, 24.838], [5.484, 2.252, 15.326], [3.784, 0.341, 20.221], [2.693, 8.69, 20.608], [7.451, 8.473, 24.411], [2.199, 5.887, 23.316], [0.45, 8.474, 24.414], [0.451, 3.223, 24.413], [7.451, 7.0, 23.023], [5.622, 0.334, 21.144], [0.45, 9.725, 22.829], [5.861, 3.101, 21.079], [0.451, 1.752, 23.023], [5.702, 7.328, 24.837], [0.451, 4.475, 22.83], [3.582, 6.93, 20.183], [9.198, 9.767, 24.784], [1.947, 6.421, 14.203], [10.404, 5.759, 18.834], [7.97, 8.388, 20.577], [9.199, 2.076, 24.837], [3.771, 4.949, 19.152], [3.951, 8.473, 24.414], [7.449, 1.75, 23.023], [5.659, 4.286, 15.331], [5.7, 5.887, 23.315], [10.493, 7.979, 19.55], [1.002, 3.242, 19.279], [5.169, 5.823, 21.09], [2.079, 9.359, 14.832], [2.2, 7.326, 24.839], [4.946, 3.856, 17.278], [5.699, 0.638, 23.312], [9.2, 7.326, 24.838], [3.602, 2.301, 19.741], [2.07, 0.61, 21.265], [3.948, 4.473, 22.832], [0.823, 9.572, 20.711], [7.45, 9.724, 22.827], [8.606, 6.876, 19.629], [3.948, 9.723, 22.83], [7.726, 4.138, 14.865], [2.198, 9.768, 24.787], [2.2, 0.638, 23.314], [0.451, 7.001, 23.024], [9.2, 0.638, 23.312], [5.7, 2.077, 24.838], [5.7, 4.519, 24.789], [2.14, 6.922, 18.693], [9.633, 3.16, 20.989], [7.45, 3.222, 24.414], [3.95, 1.751, 23.024], [9.196, 5.679, 21.176], [3.95, 7.0, 23.027], [7.448, 4.474, 22.83], [2.197, 4.518, 24.79], [7.664, 3.682, 20.743], [9.2, 5.887, 23.314], [7.476, 10.324, 20.62], [6.698, 9.832, 18.763], [6.147, 5.953, 16.426], [6.425, 0.742, 14.748], [4.15, 3.921, 20.863], [9.2, 4.516, 24.786], [9.442, 0.301, 21.116], [10.031, 1.75, 19.512], [5.701, 9.768, 24.786], [0.45, 4.649, 20.602], [5.656, 5.518, 18.198], [3.95, 3.222, 24.414], [7.396, 5.121, 19.286], [9.697, 1.811, 17.458], [1.994, 2.4, 12.177], [5.967, 4.144, 13.224], [7.465, 9.176, 17.617], [2.169, 1.583, 13.498], [7.398, 3.649, 13.438], [3.755, 10.25, 18.412], [9.348, 0.625, 16.606], [7.826, 7.729, 17.896], [0.659, 0.192, 19.143], [2.842, 5.9, 15.418], [3.382, 7.136, 16.117], [7.506, 2.134, 13.358], [0.678, 7.09, 18.357], [2.115, 4.962, 16.375], [8.314, 0.889, 15.571], [4.405, 8.79, 17.034], [4.905, 7.359, 18.729], [6.662, 9.389, 16.353], [8.847, 9.962, 17.575], [0.313, 7.564, 17.024], [2.891, 3.381, 17.747], [3.213, 0.472, 13.088], [2.469, 2.315, 14.737], [3.955, 5.14, 14.695]]}, "structure_after_r2SCAN": {"cell_angstrom": [10.5, 10.5, 30.0], "elements": "O O O O O Si O Si O O O O Si O Si O Si O Si O O O O Si O Si Si Si O Si O O O Si O Si Si O Si Si O O Si O O Si O Si O O O O O O O Si Si O O O O Si O O O O O O Si O O Si O O O O Hf O Hf Hf Hf Hf O O O O O O O Hf O O O O O O Hf O Hf Hf O O O O O O Hf O O O O Hf O Hf O O O Hf O Hf O O O O Hf O O O O O Hf Hf Hf O O Hf Hf O O Hf O Hf Hf Hf O O O O P P P O P O O P O O P O O Dy O O O O Dy O O O", "tags": "11101000101010011001111111101001000111111101001000110011101000000100001011211122222121222121112122121111212211212121222222112212221211111211211211111111111111111111111111", "positions_angstrom": [[5.347, 0.391, 10.616], [2.611, 7.423, 9.582], [5.126, 6.965, 10.348], [7.817, 4.798, 7.927], [0.367, 4.411, 11.963], [1.522, 1.25, 6.176], [5.402, 3.393, 7.67], [4.64, 0.647, 6.307], [0.199, 10.783, 16.029], [2.52, 8.545, 5.356], [3.822, 4.858, 9.653], [1.077, 5.396, 6.657], [4.904, 10.275, 9.201], [9.558, 6.74, 7.888], [8.636, 4.002, 6.77], [9.596, 0.912, 9.269], [2.67, 7.331, 12.904], [3.071, 0.876, 6.062], [10.462, 2.067, 8.529], [3.834, 8.44, 13.228], [1.46, 8.188, 12.253], [7.559, 6.915, 9.451], [0.916, 0.945, 13.635], [9.574, 5.372, 11.725], [10.026, 1.816, 11.659], [10.374, 8.432, 12.37], [0.704, 10.146, 14.6], [1.106, 8.886, 6.073], [8.343, 4.579, 12.418], [4.436, 5.568, 5.675], [0.708, 10.421, 5.613], [0.701, 2.963, 9.696], [4.964, 9.688, 5.673], [10.241, 6.297, 6.468], [1.336, 2.779, 5.57], [6.523, 10.289, 11.577], [3.647, 6.366, 10.3], [7.827, 0.6, 11.125], [3.592, 9.832, 14.023], [9.381, 0.562, 10.854], [3.138, 6.222, 11.839], [9.381, 5.231, 10.122], [2.011, 4.146, 6.203], [9.958, 9.578, 11.285], [1.316, 8.785, 7.7], [4.153, 4.334, 8.155], [4.632, 10.286, 15.146], [5.995, 3.208, 6.146], [0.04, 7.7, 5.69], [4.352, 5.691, 7.296], [9.69, 6.942, 12.184], [10.179, 9.119, 13.874], [7.597, 3.036, 6.04], [9.241, 5.176, 5.801], [3.276, 10.015, 9.41], [0.631, 2.943, 11.309], [6.396, 7.867, 9.994], [9.753, 3.099, 7.512], [6.83, 8.702, 11.314], [5.626, 4.54, 5.281], [3.855, 8.33, 7.595], [4.02, 8.399, 5.965], [4.667, 7.1, 5.229], [5.421, 1.825, 5.541], [1.115, 1.322, 7.721], [5.921, 9.02, 8.946], [2.792, 3.655, 7.556], [5.012, 0.698, 7.891], [2.661, 8.774, 8.617], [3.067, 4.83, 5.161], [6.153, 10.473, 13.103], [8.626, 5.834, 8.856], [2.314, 6.073, 21.297], [7.984, 2.389, 19.88], [2.277, 2.652, 24.984], [5.644, 2.485, 15.531], [3.866, 0.851, 20.369], [2.792, 9.243, 20.703], [7.526, 9.05, 24.557], [2.275, 6.463, 23.462], [0.526, 9.051, 24.56], [0.526, 3.799, 24.559], [7.526, 7.576, 23.169], [5.704, 0.879, 21.286], [0.525, 10.301, 22.975], [5.95, 3.674, 21.263], [0.527, 2.328, 23.169], [5.777, 7.905, 24.983], [0.527, 5.051, 22.976], [3.684, 7.472, 20.253], [9.274, 10.344, 24.93], [2.118, 6.649, 14.301], [10.486, 6.292, 18.994], [8.108, 8.956, 20.714], [9.275, 2.652, 24.983], [3.887, 5.471, 19.278], [4.027, 9.049, 24.56], [7.525, 2.327, 23.169], [5.838, 4.525, 15.476], [5.775, 6.463, 23.461], [10.591, 8.516, 19.688], [1.062, 3.772, 19.386], [5.231, 6.42, 21.248], [2.188, 9.591, 14.889], [2.276, 7.903, 24.985], [5.078, 4.277, 17.444], [5.775, 1.214, 23.459], [9.276, 7.903, 24.984], [3.68, 2.841, 19.963], [2.144, 1.147, 21.405], [4.024, 5.049, 22.978], [0.893, 10.128, 20.858], [7.525, 10.3, 22.973], [8.691, 7.415, 19.776], [4.024, 10.299, 22.976], [7.868, 4.279, 14.903], [2.273, 10.344, 24.933], [2.275, 1.214, 23.46], [0.526, 7.578, 23.17], [9.276, 1.215, 23.458], [5.776, 2.654, 24.984], [5.775, 5.095, 24.935], [2.222, 7.472, 18.776], [9.714, 3.692, 21.106], [7.526, 3.799, 24.56], [4.026, 2.327, 23.17], [9.272, 6.217, 21.322], [4.026, 7.576, 23.173], [7.524, 5.05, 22.976], [2.273, 5.094, 24.936], [7.75, 4.241, 20.897], [9.276, 6.464, 23.46], [7.563, 10.887, 20.76], [6.826, 10.398, 18.912], [6.425, 6.213, 16.476], [6.502, 0.992, 14.772], [4.248, 4.492, 21.02], [9.275, 5.093, 24.933], [9.531, 0.872, 21.243], [10.082, 2.292, 19.574], [5.776, 10.345, 24.932], [0.531, 5.174, 20.737], [5.785, 6.019, 18.23], [4.026, 3.799, 24.56], [7.45, 5.662, 19.447], [9.744, 2.126, 17.486], [2.033, 2.443, 12.01], [6.033, 4.392, 13.349], [7.468, 9.63, 17.765], [2.269, 1.736, 13.381], [7.452, 3.845, 13.484], [3.822, 10.824, 18.536], [9.434, 0.925, 16.63], [7.756, 8.171, 18.087], [0.719, 0.73, 19.281], [3.01, 6.196, 15.536], [3.555, 7.447, 16.211], [7.479, 2.326, 13.356], [0.746, 7.619, 18.489], [2.243, 5.311, 16.511], [8.417, 1.13, 15.559], [4.296, 9.296, 17.118], [4.973, 7.868, 18.758], [6.607, 9.818, 16.536], [8.906, 10.279, 17.601], [0.335, 8.069, 17.163], [3.021, 3.837, 17.973], [3.274, 0.581, 12.998], [2.66, 2.569, 14.517], [4.13, 5.406, 14.872]]}, "notes_on_the_results": {"known_limit": "Where our DFT code holds a lanthanide's 4f shell in the core, it uses pslibrary's PAW files with an added f projector. That projector was set by agreement with VASP, so a repeat in VASP isn't wholly independent. "}, "run_times": ["melt and quench of 2 cells with the learned potential PET-MAD, 64 runs (170 atoms): 3,767 to 6,128 s each on 4 vCPUs (AMD EPYC).", "r²SCAN relaxation in our DFT code, 128 runs (170 atoms): 126 to 942 s each on 16 vCPUs (AMD EPYC, Intel Xeon).", "HSE06 single point in our DFT code, 4 runs (170 atoms): 458 to 932 s each on 16 vCPUs (AMD EPYC, Intel Xeon)."]}